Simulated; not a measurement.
{"formula": "BaCo6Ga12", "space_group": "R-3m", "property": "relaxed structure and formation energy", "method": {"name": "r²SCAN", "program": "dft", "known_error": "On magnetic metals in our tests, it missed measured formation enthalpies by 0.08 eV per atom and volumes by 2% on average. Its competing phases and elements may have used any of our builds. Put on one zero, their energies agreed within 0.13 meV per atom in nine of ten, but about one magnetic run in fifty ended in another state."}, "notes": ["A learned potential took the relaxation's first steps, and DFT finished it. No distortion of lower symmetry was looked for, except any that an order of spins or orbitals brings, so the crystal may be unstable against one.", "The hull is built from a list of measured and predicted phases of these elements, in the same method. Most of those were relaxed by a learned potential and then loosely by DFT, which in a few left the potential's cell as it was.", "In our tests the cohesive energies of 22 transition metals missed by 0.4 eV per atom on average, and a compound carries its elements' errors in proportion.", "The states at the Fermi level are averaged over about 0.1 eV.", "A label such as Ga1 counts that element's sites, in the structure's order.", "The formation energy is relative to bcc Ba, ferromagnetic fcc Co (lower in r²SCAN than its usual form) and α-Ga.", "Our list of phases has no other structure of this formula, so none was compared.", "r²SCAN puts the magnetic metals Cr, Fe and Co too low in energy beside many of their compounds, so one that has been made can seem unstable, most of all where that element is among its competing phases. In our tests, the formation energies of CoSb, Co₂P, Zr₂Co, HfCo₂, FeGe, FeSi and Cr₃Si lay about 0.1 to 0.2 eV per atom above measured ones, but those of Pt's alloys with Cr or Fe (CrPt₃, FePt, FePt₃ and Fe₃Pt) lay about as far below.", "r²SCAN can give a metal moments that are too large, or that the real one lacks, and can choose the wrong order."], "values": {"formation_energy_eV_per_atom": -0.186, "energy_above_hull_meV_per_atom": 92, "cohesive_energy_eV_per_atom": 3.58, "band_gap_eV": 0.0, "states_at_fermi_level_per_eV_per_atom": 0.47, "unenhanced_sommerfeld_coefficient_mJ_per_K2_per_mol_of_atoms": 1.11, "density_g_per_cm3": 7.5, "volume_Å3_per_atom": 15.46, "magnetic_order": "antiferromagnetic", "kind_of_order_is_decided_in_this_method": true, "net_moment_μB_per_formula_unit": 0.0, "dimensions_of_bonding": 3, "is_polar": false, "nearest_neighbours_Å": {"Co–Ga": 2.37, "Ba–Ga": 3.31}, "neighbours": {"Ba": "18 Ga (6 at 3.31 and 12 at 3.70 Å) and 6 Co at 3.76 Å", "Co": "8 Ga (7 at 2.37 to 2.48 and 1 at 2.95 Å), 2 Co at 3.06 Å and 1 Ba at 3.76 Å", "Ga1": "4 Co (2 at 2.44 and 2 at 2.48 Å), 7 Ga at 2.61 to 3.15 Å and 2 Ba at 3.70 Å", "Ga2": "4 Co (1 at 2.37, 2 at 2.40 and 1 at 2.95 Å), 9 Ga at 2.70 to 3.31 Å and 1 Ba at 3.31 Å"}, "lowest_mixture_of_other_formulas": [{"formula": "CoGa", "space_group": "Pm-3m", "share_of_atoms": 0.491, "formation_energy_eV_per_atom": -0.189, "structure_is_from": "the Materials Project"}, {"formula": "BaCo2Ga9", "space_group": "P6/mmm", "share_of_atoms": 0.421, "formation_energy_eV_per_atom": -0.335, "structure_is_from": "Alexandria"}, {"formula": "BaGa4", "space_group": "I4/mmm", "share_of_atoms": 0.088, "formation_energy_eV_per_atom": -0.509, "structure_is_from": "the Materials Project"}], "energy_above_that_mixture_meV_per_atom": 92}, "structure": {"cell": {"a": 10.96, "c": 8.472}, "sites": [["Ba", "3a", 0, 0, 0], ["Co", "18h", 0.1383, 0.8617, 0.5924], ["Ga", "18g", 0.381, 0, 0.5], ["Ga", "18h", 0.0912, 0.9088, 0.3334]], "relaxed_in": "r²SCAN", "before_relaxation": {"source": "a guess, made by putting other elements into a known structure and scaling its cell", "space_group": "R-3m", "cell": {"a": 11.102, "c": 8.442}, "sites": [["Ba", "3a", 0, 0, 0], ["Co", "18h", 0.1379, 0.8621, 0.5901], ["Ga", "18g", 0.3829, 0, 0.5], ["Ga", "18h", 0.0943, 0.9057, 0.3204]]}}, "run_times": {"relaxation_and_ground_state": ["The learned potential PET-OMat, first guess at the structure, which DFT may not use (19 atoms): 8 s on 4 vCPUs (AMD EPYC).", "r²SCAN single point, 4 runs (19 atoms): from 22 s (180 k-points, light settings) to 38 s (54 k-points, spin-polarised) on 4 vCPUs (Intel Xeon), summing to 1.8 min.", "r²SCAN single point, 13 runs: from 19 s (19 atoms, 7×7×7 k-mesh) to 2.8 min (19 atoms, 180 k-points, spin-polarised, light settings) on 16 vCPUs (Intel Xeon), summing to 13 min.", "r²SCAN relaxation, 4 runs: from 29 s (19 atoms, 175 k-points, 6 steps) to 67 s (38 atoms, 80 k-points, spin-polarised, 5 steps) on 16 vCPUs (Intel Xeon), summing to 3.4 min.", "r²SCAN single point with band energies (38 atoms, 175 k-points, bands at 50 k-points, spin-polarised): 2.2 min on 16 vCPUs (Intel Xeon).", "Together these used 5.1 vCPU-hours."]}}